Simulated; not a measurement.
{"material": "MoNi₃ on diamond(001)", "family": "contacts to diamond", "design": {"semiconductor": "diamond", "face": "(001)", "contact": "MoNi3", "termination": null}, "name": "MoNi₃ on diamond(001)", "semiconductor": "diamond", "semiconductor_face": "(001)", "contact": "MoNi3", "contact_structure": "relaxed from COD 1522820", "contact_space_group": "Pmmn", "spin": "none, so any magnetic order is left out", "terminating_element": null, "segregated_element": null, "method": "Periodic cells of alternating semiconductor and contact, each with two interfaces and its own orientation of the contact, which takes the strain. The learned potential PET-MAD chose each cell's endings and arrangement. Our DFT code then relaxed all but the semiconductor's middle in r²SCAN (PAW, 480 eV). A barrier joins r²SCAN's Fermi level to the bulk's HSE06 band edges through the electrostatic potential in that middle, with spin–orbit coupling in the valence edge. It and the interface energy are means of the cell's two interfaces. The interface energy is against the bulk semiconductor and the strained contact, whose strain energy is the learned potential's, at the chemical potentials given, which are in the middle of any range that is left free, and against the pure element for any added atoms. That with no reservoir has each cell at the potentials that favour it least, of those that the two crystals allow. A relaxation has settled once its forces are under 0.12 eV/Å and the next step promises under 0.03 eV, or once they are under 0.35 eV/Å and two steps have gained under 0.03 eV.", "check_against_measurements": {"summary": "This method failed its comparison with measurements on such contacts. Against published hole barriers of 38 contacts on bare or terminated diamond, it was 0.62 eV off (root mean square), and 0.31 eV too high on average. The difference between two contacts or terminations was 0.66 eV off, which ties with the 0.67 eV of predicting none. Compounds and interface energies are unchecked. That comparison came before terminated faces were made to keep their order, and a rerun of most of those cases was no better. The calculated gap is 5.30 eV, against a measured 5.47 (as quoted by Baumann and Nemanich, Journal of Applied Physics 83, 2072, 1998). So these values are this method's, and aren't known to be a real contact's.", "properties": {}}, "notes": ["with one cell, the barrier is that of the arrangement found, and another search could give a different one", "every interface is clean and at 0 K; the search lets the outer 3 to 4 Å of each crystal mix, which for a reactive metal can take up most or all of the contact, as that may be only 11 Å thick", "the search is short and can miss the lowest arrangement, and the barriers have no image lowering or band bending", "the k-mesh is shifted to leave out the zone's centre, so states at a band's very edge aren't sampled; a negative barrier means that the Fermi level lies in the band, and its size is rough", "VASP supplied the band edges' small steps from the k-mesh to the true extrema, and the spin–orbit shift"], "electron_barrier_eV": 4.3, "hole_barrier_eV": 1.0, "hse06_band_gap_eV": 5.3, "interface_energy_J_per_m2": 4.34, "interface_energy_with_no_reservoir_J_per_m2": 4.36, "values_are": "means over the cells", "cells_without_a_result": 0, "barrier_standard_error_eV": 0.14, "barrier_standard_error_is": "from the 0.14 eV by which such a contact's cells usually scatter", "chemical_potentials_against_the_elements_eV": {"C": 0.0, "Mo": -0.11, "Ni": -0.04}, "cells": [{"contact_face": "(110)", "contact_strains_percent": [3.7, -4.4], "area_angstrom2": 57.1, "formula": "C190Mo16Ni44", "electron_barrier_eV": 4.3, "hole_barrier_eV": 1.0, "interface_energy_J_per_m2": 4.34, "k_mesh": [4, 4, 1], "largest_force_eV_per_angstrom": 0.165, "relaxation_settled": true, "thickest_mixed_layer_angstrom": 0.0, "contact_atoms": 60, "contact_atoms_over_3.6_angstrom_from_the_semiconductors": 33, "structure_from_the_learned_potential": {"lattice_angstrom": [[-7.553, 0.0, 0.0], [-2.518, -7.553, 0.0], [-3.015, -2.549, 31.703]], "species": ["Ni", "Ni", "Ni", "Ni", "Ni", "Ni", "Ni", "Ni", "Ni", "Ni", "Ni", "Ni", "Mo", "Mo", "Mo", "Mo", "Ni", "Ni", "Ni", "Ni", "C", "C", "C", "C", "C", "C", "C", "C", "C", "C", "C", "C", "C", "C", "C", "C", "C", "C", "C", "C", "C", "C", "C", "C", "C", "C", "C", "C", "C", "C", "C", "C", "C", "C", "C", "C", "C", "C", "C", "C", "C", "C", "C", "C", "C", "C", "C", "C", "C", "C", "C", "C", "C", "C", "C", "C", "C", "C", "C", "C", "C", "C", "C", "C", "C", "C", "C", "C", "C", "C", "C", "C", "C", "C", "C", "C", "C", "C", "C", "C", "C", "C", "C", "C", "C", "C", "C", "C", "C", "C", "C", "C", "C", "C", "C", "C", "C", "C", "C", "C", "C", "C", "C", "C", "C", "C", "C", "C", "C", "C", "C", "C", "C", "C", "C", "C", "C", "C", "C", "C", "C", "C", "C", "C", "C", "C", "C", "C", "C", "C", "C", "C", "C", "C", "C", "C", "C", "C", "C", "C", "C", "C", "C", "C", "C", "C", "C", "C", "C", "C", "C", "C", "C", "C", "C", "C", "C", "C", "C", "C", "C", "C", "C", "C", "C", "C", "C", "C", "C", "C", "C", "C", "C", "C", "C", "C", "C", "C", "C", "C", "C", "C", "C", "C", "C", "C", "C", "C", "C", "C", "Ni", "Ni", "Ni", "Ni", "Mo", "Mo", "Mo", "Mo", "Ni", "Ni", "Ni", "Ni", "Ni", "Ni", "Ni", "Ni", "Ni", "Ni", "Ni", "Ni", "Mo", "Mo", "Mo", "Mo", "Ni", "Ni", "Ni", "Ni", "Ni", "Ni", "Ni", "Ni", "Ni", "Ni", "Ni", "Ni", "Mo", "Mo", "Mo", "Mo"], "cartesian_positions_angstrom": [[-2.883, -6.536, -14.444], [-5.373, -2.737, -14.412], [-6.098, -7.21, -14.383], [-8.633, -3.442, -14.32], [-6.643, -4.727, -13.565], [-5.919, -0.322, -13.569], [-3.326, -4.052, -13.512], [-1.553, -0.919, -13.518], [-8.946, -5.526, -12.871], [-3.832, -1.613, -12.862], [-4.57, -6.137, -12.737], [-7.173, -2.366, -12.737], [-7.001, -6.608, -11.884], [-5.156, -3.69, -11.824], [-1.942, -2.776, -11.828], [-0.08, -0.063, -11.555], [-5.521, -1.175, -11.327], [-7.618, -4.303, -11.268], [-2.511, -0.392, -11.168], [-2.917, -4.976, -11.164], [-4.886, -5.504, -10.968], [-7.522, -6.239, -9.908], [-2.52, -6.372, -9.856], [-5.006, -6.354, -9.825], [-2.51, -3.376, -9.713], [-2.499, -1.668, -9.703], [-7.55, -1.635, -9.683], [-7.553, -3.277, -9.684], [-5.052, -3.28, -9.671], [-5.046, -1.721, -9.625], [-8.791, -6.282, -9.036], [-6.287, -6.282, -9.003], [-3.757, -6.348, -8.958], [-3.781, -3.669, -8.895], [-3.771, -1.354, -8.887], [-1.254, -3.659, -8.878], [-6.305, -3.648, -8.868], [-1.256, -1.35, -8.857], [-6.292, -1.344, -8.84], [-8.801, -4.999, -8.084], [-6.281, -4.998, -8.072], [-3.771, -5.015, -8.085], [-3.783, -0.014, -8.069], [-6.298, -0.015, -8.064], [-1.268, -0.034, -8.035], [-3.77, -2.517, -7.891], [-1.261, -2.512, -7.879], [-6.307, -2.508, -7.867], [-7.544, -5.025, -7.173], [-2.518, -5.028, -7.172], [-5.021, -5.029, -7.165], [-7.562, -0.002, -7.15], [-2.524, -0.007, -7.147], [-5.046, -0.002, -7.167], [-5.035, -2.52, -7.044], [-2.521, -2.516, -7.039], [-7.554, -2.52, -7.035], [-2.504, -6.291, -6.266], [-5.047, -6.292, -6.263], [-7.551, -6.283, -6.28], [-5.032, -3.793, -6.21], [-2.511, -3.789, -6.21], [-7.554, -1.246, -6.206], [-7.553, -3.789, -6.21], [-2.528, -1.245, -6.204], [-5.03, -1.248, -6.21], [-6.3, -6.29, -5.36], [-3.778, -6.292, -5.368], [-8.801, -6.302, -5.361], [-6.293, -3.791, -5.332], [-3.776, -1.244, -5.319], [-1.264, -1.238, -5.328], [-3.773, -3.798, -5.33], [-6.294, -1.244, -5.324], [-1.251, -3.799, -5.329], [-3.771, -2.521, -4.45], [-8.808, -5.044, -4.448], [-6.295, -5.039, -4.453], [-3.777, -7.544, -4.451], [-6.295, -7.543, -4.45], [-8.811, -7.547, -4.443], [-3.779, -5.043, -4.451], [-6.295, -2.522, -4.446], [-1.261, -2.519, -4.45], [-2.518, -5.036, -3.561], [-2.518, -2.518, -3.561], [-7.553, -5.036, -3.561], [-7.553, -2.518, -3.561], [-7.553, 0.0, -3.561], [-5.036, -5.036, -3.561], [-5.036, -2.518, -3.561], [-5.036, 0.0, -3.561], [-2.518, 0.0, -3.561], [-2.518, -3.777, -2.67], [-2.518, -1.259, -2.67], [-7.553, -3.777, -2.67], [-7.553, -1.259, -2.67], [-2.518, -6.294, -2.67], [-5.036, -3.777, -2.67], [-5.036, -1.259, -2.67], [-7.553, -6.294, -2.67], [-5.036, -6.294, -2.67], [-8.812, -6.294, -1.78], [-1.259, -3.777, -1.78], [-6.294, -6.294, -1.78], [-6.294, -3.777, -1.78], [-6.294, -1.259, -1.78], [-3.777, -6.294, -1.78], [-3.777, -3.777, -1.78], [-3.777, -1.259, -1.78], [-1.259, -1.259, -1.78], [-8.812, -5.036, -0.89], [-1.259, -2.518, -0.89], [-6.294, -5.036, -0.89], [-6.294, -2.518, -0.89], [-6.294, 0.0, -0.89], [-3.777, -5.036, -0.89], [-3.777, -2.518, -0.89], [-3.777, 0.0, -0.89], [-1.259, 0.0, -0.89], [-7.553, -7.553, 0.0], [-7.553, -5.036, 0.0], [-5.036, -7.553, 0.0], [-5.036, -5.036, 0.0], [-5.036, -2.518, 0.0], [-2.518, -7.553, 0.0], [-2.518, -5.036, 0.0], [-2.518, -2.518, 0.0], [-7.553, -2.518, 0.0], [-7.553, -6.294, 0.89], [-7.553, -3.777, 0.89], [-5.036, -6.294, 0.89], [-5.036, -3.777, 0.89], [-5.036, -1.259, 0.89], [-2.518, -6.294, 0.89], [-2.518, -3.777, 0.89], [-2.518, -1.259, 0.89], [-7.553, -1.259, 0.89], [-3.777, -1.259, 1.78], [-6.294, -6.294, 1.78], [-1.259, -1.259, 1.78], [-3.777, -6.294, 1.78], [-3.777, -3.777, 1.78], [-6.294, -1.259, 1.78], [-8.812, -6.294, 1.78], [-8.812, -3.777, 1.78], [-6.294, -3.777, 1.78], [-6.294, -7.553, 2.67], [-6.294, -5.036, 2.67], [-3.777, -7.553, 2.67], [-3.777, -5.036, 2.67], [-3.777, -2.518, 2.67], [-8.812, -7.553, 2.67], [-8.812, -5.036, 2.67], [-1.259, -2.518, 2.67], [-6.294, -2.518, 2.67], [-2.518, -2.518, 3.561], [-2.518, 0.0, 3.561], [-7.553, -2.518, 3.561], [-2.518, -7.553, 3.561], [-2.518, -5.036, 3.561], [-5.036, -2.518, 3.561], [-7.553, -7.553, 3.561], [-7.553, -5.036, 3.561], [-5.036, -5.036, 3.561], [-7.546, -6.299, 4.448], [-2.524, -6.294, 4.447], [-7.555, -3.767, 4.442], [-7.549, -1.268, 4.443], [-5.028, -1.265, 4.447], [-2.52, -3.773, 4.445], [-2.52, -1.253, 4.459], [-5.038, -6.296, 4.454], [-5.038, -3.78, 4.462], [-6.292, -1.29, 5.308], [-8.812, -6.306, 5.314], [-1.257, -3.754, 5.312], [-6.292, -6.298, 5.357], [-6.304, -3.789, 5.354], [-3.774, -1.249, 5.359], [-3.78, -6.293, 5.345], [-1.256, -1.246, 5.348], [-3.774, -3.775, 5.355], [-6.301, -0.061, 6.161], [-8.806, -4.992, 6.157], [-3.779, -2.505, 6.246], [-6.293, -2.527, 6.234], [-6.293, -5.055, 6.251], [-3.766, -5.056, 6.246], [-3.781, -7.534, 6.244], [-1.252, -2.51, 6.229], [-6.309, -7.537, 6.265], [-7.526, -0.024, 7.092], [-2.452, -5.031, 7.094], [-5.108, -0.016, 7.103], [-7.602, -5.034, 7.109], [-2.524, -2.512, 7.15], [-7.548, -2.515, 7.159], [-5.024, -5.044, 7.17], [-5.028, -2.518, 7.167], [-5.034, -7.533, 7.19], [-2.115, -6.314, 7.87], [-8.002, -6.318, 7.908], [-4.959, -3.779, 7.992], [-7.561, -3.789, 7.985], [-2.51, -3.8, 7.991], [-2.479, -1.255, 8.002], [-5.126, -1.236, 7.998], [-7.538, -1.249, 8.012], [-5.058, -6.274, 8.098], [-3.377, -6.565, 9.27], [-3.84, -0.797, 9.357], [-6.217, -3.633, 9.367], [-8.759, -3.928, 9.426], [-6.788, -5.883, 9.636], [-3.738, -4.342, 9.68], [-6.372, -0.912, 9.768], [-1.557, -1.52, 9.838], [-9.191, -6.036, 10.788], [-4.422, -2.354, 10.917], [-4.998, -6.805, 10.905], [-7.415, -2.79, 11.121], [-7.265, -7.387, 11.56], [-2.236, -3.55, 11.58], [-5.535, -4.356, 11.648], [-0.478, -0.395, 11.736], [-2.764, -1.153, 12.382], [-7.789, -4.883, 12.381], [-3.467, -5.568, 12.441], [-5.989, -1.727, 12.601], [-5.794, -6.21, 13.224], [-8.347, -2.407, 13.298], [-4.034, -3.159, 13.277], [-9.018, -6.876, 13.283], [-3.809, -7.533, 14.056], [-6.335, -3.772, 14.035], [-4.498, -0.644, 14.119], [-2.008, -4.447, 14.078], [-6.789, -1.318, 14.89], [-4.28, -5.135, 14.847], [-2.586, -1.976, 14.926], [-7.584, -5.742, 14.925], [-4.84, -2.649, 15.668], [-2.315, -6.411, 15.686], [-5.552, -7.091, 15.762], [-8.083, -3.325, 15.745], [-5.339, -0.156, 16.509], [-2.843, -3.972, 16.487], [-6.058, -4.669, 16.542], [-1.048, -0.905, 16.53]]}, "structure_relaxed_in_r2scan": {"lattice_angstrom": [[-7.553, 0.0, 0.0], [-2.518, -7.553, 0.0], [-3.035, -2.563, 31.676]], "species": ["Ni", "Ni", "Ni", "Ni", "Ni", "Ni", "Ni", "Ni", "Ni", "Ni", "Ni", "Ni", "Mo", "Mo", "Mo", "Mo", "Ni", "Ni", "Ni", "Ni", "C", "C", "C", "C", "C", "C", "C", "C", "C", "C", "C", "C", "C", "C", "C", "C", "C", "C", "C", "C", "C", "C", "C", "C", "C", "C", "C", "C", "C", "C", "C", "C", "C", "C", "C", "C", "C", "C", "C", "C", "C", "C", "C", "C", "C", "C", "C", "C", "C", "C", "C", "C", "C", "C", "C", "C", "C", "C", "C", "C", "C", "C", "C", "C", "C", "C", "C", "C", "C", "C", "C", "C", "C", "C", "C", "C", "C", "C", "C", "C", "C", "C", "C", "C", "C", "C", "C", "C", "C", "C", "C", "C", "C", "C", "C", "C", "C", "C", "C", "C", "C", "C", "C", "C", "C", "C", "C", "C", "C", "C", "C", "C", "C", "C", "C", "C", "C", "C", "C", "C", "C", "C", "C", "C", "C", "C", "C", "C", "C", "C", "C", "C", "C", "C", "C", "C", "C", "C", "C", "C", "C", "C", "C", "C", "C", "C", "C", "C", "C", "C", "C", "C", "C", "C", "C", "C", "C", "C", "C", "C", "C", "C", "C", "C", "C", "C", "C", "C", "C", "C", "C", "C", "C", "C", "C", "C", "C", "C", "C", "C", "C", "C", "C", "C", "C", "C", "C", "C", "C", "C", "Ni", "Ni", "Ni", "Ni", "Mo", "Mo", "Mo", "Mo", "Ni", "Ni", "Ni", "Ni", "Ni", "Ni", "Ni", "Ni", "Ni", "Ni", "Ni", "Ni", "Mo", "Mo", "Mo", "Mo", "Ni", "Ni", "Ni", "Ni", "Ni", "Ni", "Ni", "Ni", "Ni", "Ni", "Ni", "Ni", "Mo", "Mo", "Mo", "Mo"], "cartesian_positions_angstrom": [[-2.863, -6.519, -14.453], [-5.357, -2.715, -14.39], [-6.087, -7.171, -14.38], [-8.626, -3.39, -14.318], [-6.67, -4.698, -13.573], [-5.901, -0.322, -13.575], [-3.295, -4.019, -13.507], [-1.583, -0.882, -13.511], [-8.938, -5.496, -12.906], [-3.823, -1.588, -12.832], [-4.564, -6.083, -12.804], [-7.182, -2.326, -12.741], [-7.05, -6.587, -11.889], [-5.132, -3.7, -11.835], [-1.978, -2.68, -11.612], [-0.088, -0.019, -11.585], [-5.54, -1.174, -11.326], [-7.601, -4.268, -11.33], [-2.512, -0.259, -11.177], [-2.907, -4.981, -11.183], [-4.919, -5.543, -10.987], [-7.526, -6.268, -9.892], [-2.531, -6.363, -9.85], [-5.014, -6.314, -9.798], [-2.524, -3.594, -9.738], [-2.5, -1.463, -9.725], [-7.569, -1.63, -9.723], [-7.569, -3.306, -9.703], [-5.042, -3.297, -9.686], [-5.033, -1.738, -9.639], [-8.799, -6.286, -9.038], [-6.302, -6.282, -8.99], [-3.759, -6.333, -8.95], [-3.778, -3.699, -8.897], [-3.763, -1.345, -8.895], [-1.266, -3.698, -8.89], [-6.304, -3.66, -8.887], [-1.261, -1.33, -8.872], [-6.3, -1.347, -8.868], [-8.803, -5.015, -8.072], [-6.297, -4.997, -8.075], [-3.781, -5.024, -8.06], [-3.786, -0.015, -8.064], [-6.286, -0.024, -8.08], [-1.253, -0.027, -8.035], [-3.754, -2.522, -7.909], [-1.283, -2.516, -7.911], [-6.308, -2.514, -7.891], [-7.552, -5.03, -7.163], [-2.515, -5.029, -7.163], [-5.04, -5.027, -7.162], [-7.548, -0.006, -7.154], [-2.521, -0.006, -7.15], [-5.036, -0.008, -7.163], [-5.033, -2.517, -7.06], [-2.52, -2.518, -7.051], [-7.563, -2.518, -7.055], [-2.515, -6.292, -6.265], [-5.042, -6.293, -6.263], [-7.553, -6.296, -6.267], [-5.035, -3.788, -6.217], [-2.516, -3.79, -6.216], [-7.552, -1.248, -6.211], [-7.56, -3.79, -6.215], [-2.522, -1.246, -6.21], [-5.035, -1.248, -6.215], [-6.297, -6.293, -5.362], [-3.778, -6.294, -5.365], [-8.813, -6.293, -5.362], [-6.295, -3.79, -5.333], [-3.779, -1.245, -5.33], [-1.261, -1.243, -5.33], [-3.776, -3.792, -5.334], [-6.294, -1.249, -5.33], [-1.262, -3.792, -5.33], [-3.776, -2.52, -4.451], [-8.811, -5.041, -4.451], [-6.296, -5.041, -4.452], [-3.777, -7.545, -4.452], [-6.295, -7.547, -4.452], [-8.812, -7.548, -4.452], [-3.777, -5.042, -4.454], [-6.294, -2.519, -4.449], [-1.259, -2.518, -4.449], [-2.518, -5.036, -3.561], [-2.518, -2.518, -3.561], [-7.553, -5.036, -3.561], [-7.553, -2.518, -3.561], [-7.553, 0.0, -3.561], [-5.036, -5.036, -3.561], [-5.036, -2.518, -3.561], [-5.036, 0.0, -3.561], [-2.518, 0.0, -3.561], [-2.518, -3.777, -2.67], [-2.518, -1.259, -2.67], [-7.553, -3.777, -2.67], [-7.553, -1.259, -2.67], [-2.518, -6.294, -2.67], [-5.036, -3.777, -2.67], [-5.036, -1.259, -2.67], [-7.553, -6.294, -2.67], [-5.036, -6.294, -2.67], [-8.812, -6.294, -1.78], [-1.259, -3.777, -1.78], [-6.294, -6.294, -1.78], [-6.294, -3.777, -1.78], [-6.294, -1.259, -1.78], [-3.777, -6.294, -1.78], [-3.777, -3.777, -1.78], [-3.777, -1.259, -1.78], [-1.259, -1.259, -1.78], [-8.812, -5.036, -0.89], [-1.259, -2.518, -0.89], [-6.294, -5.036, -0.89], [-6.294, -2.518, -0.89], [-6.294, 0.0, -0.89], [-3.777, -5.036, -0.89], [-3.777, -2.518, -0.89], [-3.777, 0.0, -0.89], [-1.259, 0.0, -0.89], [-7.553, -7.553, 0.0], [-7.553, -5.036, 0.0], [-5.036, -7.553, 0.0], [-5.036, -5.036, 0.0], [-5.036, -2.518, 0.0], [-2.518, -7.553, 0.0], [-2.518, -5.036, 0.0], [-2.518, -2.518, 0.0], [-7.553, -2.518, 0.0], [-7.553, -6.294, 0.89], [-7.553, -3.777, 0.89], [-5.036, -6.294, 0.89], [-5.036, -3.777, 0.89], [-5.036, -1.259, 0.89], [-2.518, -6.294, 0.89], [-2.518, -3.777, 0.89], [-2.518, -1.259, 0.89], [-7.553, -1.259, 0.89], [-3.777, -1.259, 1.78], [-6.294, -6.294, 1.78], [-1.259, -1.259, 1.78], [-3.777, -6.294, 1.78], [-3.777, -3.777, 1.78], [-6.294, -1.259, 1.78], [-8.812, -6.294, 1.78], [-8.812, -3.777, 1.78], [-6.294, -3.777, 1.78], [-6.294, -7.553, 2.67], [-6.294, -5.036, 2.67], [-3.777, -7.553, 2.67], [-3.777, -5.036, 2.67], [-3.777, -2.518, 2.67], [-8.812, -7.553, 2.67], [-8.812, -5.036, 2.67], [-1.259, -2.518, 2.67], [-6.294, -2.518, 2.67], [-2.518, -2.518, 3.561], [-2.518, 0.0, 3.561], [-7.553, -2.518, 3.561], [-2.518, -7.553, 3.561], [-2.518, -5.036, 3.561], [-5.036, -2.518, 3.561], [-7.553, -7.553, 3.561], [-7.553, -5.036, 3.561], [-5.036, -5.036, 3.561], [-7.55, -6.296, 4.444], [-2.523, -6.294, 4.443], [-7.552, -3.769, 4.447], [-7.556, -1.265, 4.447], [-5.031, -1.266, 4.445], [-2.522, -3.77, 4.447], [-2.515, -1.254, 4.461], [-5.034, -6.295, 4.457], [-5.034, -3.779, 4.464], [-6.292, -1.282, 5.315], [-8.816, -6.299, 5.309], [-1.261, -3.753, 5.318], [-6.294, -6.297, 5.352], [-6.298, -3.783, 5.36], [-3.775, -1.254, 5.359], [-3.776, -6.291, 5.35], [-1.258, -1.249, 5.359], [-3.773, -3.777, 5.362], [-6.298, -0.048, 6.158], [-8.811, -4.996, 6.159], [-3.774, -2.511, 6.247], [-6.288, -2.52, 6.24], [-6.303, -5.055, 6.249], [-3.763, -5.052, 6.25], [-3.775, -7.53, 6.249], [-1.262, -2.509, 6.237], [-6.308, -7.539, 6.259], [-7.518, -0.017, 7.095], [-2.456, -5.03, 7.104], [-5.101, -0.006, 7.102], [-7.605, -5.028, 7.101], [-2.519, -2.52, 7.164], [-7.556, -2.513, 7.155], [-5.032, -5.048, 7.168], [-5.024, -2.512, 7.172], [-5.035, -7.535, 7.196], [-2.097, -6.307, 7.893], [-7.989, -6.311, 7.913], [-4.978, -3.784, 7.998], [-7.558, -3.791, 7.975], [-2.508, -3.802, 8.004], [-2.472, -1.263, 8.009], [-5.101, -1.23, 7.999], [-7.531, -1.249, 7.997], [-5.094, -6.27, 8.1], [-3.382, -6.63, 9.274], [-3.85, -0.711, 9.336], [-6.231, -3.601, 9.365], [-8.749, -3.923, 9.426], [-6.842, -5.838, 9.655], [-3.756, -4.359, 9.667], [-6.398, -0.827, 9.71], [-1.66, -1.564, 9.922], [-9.212, -6.026, 10.769], [-4.399, -2.329, 10.843], [-5.026, -6.713, 10.89], [-7.429, -2.73, 11.094], [-7.252, -7.344, 11.576], [-2.228, -3.515, 11.567], [-5.567, -4.273, 11.656], [-0.533, -0.35, 11.707], [-2.798, -1.138, 12.345], [-7.811, -4.862, 12.36], [-3.493, -5.528, 12.414], [-5.992, -1.686, 12.549], [-5.818, -6.176, 13.219], [-8.354, -2.37, 13.281], [-4.047, -3.152, 13.238], [-9.039, -6.858, 13.261], [-3.822, -7.511, 14.036], [-6.343, -3.753, 14.026], [-4.514, -0.621, 14.104], [-2.019, -4.418, 14.061], [-6.794, -1.283, 14.85], [-4.283, -5.107, 14.822], [-2.608, -1.967, 14.895], [-7.606, -5.714, 14.902], [-4.858, -2.637, 15.635], [-2.334, -6.396, 15.664], [-5.563, -7.067, 15.738], [-8.104, -3.3, 15.716], [-5.341, -0.115, 16.488], [-2.867, -3.952, 16.479], [-6.069, -4.646, 16.532], [-1.054, -0.899, 16.494]]}}], "run_times": ["structure search with the learned potential PET-MAD (250 atoms): 1,159 s on 16 vCPUs (Intel Xeon).", "r²SCAN relaxation in our DFT code (250 atoms): 394 s on 16 vCPUs (Intel Xeon).", "r²SCAN single point in our DFT code (250 atoms): 1,985 s on 16 vCPUs (Intel Xeon)."]}